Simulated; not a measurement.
{"formula": "Sr4SiAs4", "space_group": "P-43n", "property": "refractive index and optical absorption", "method": {"name": "r²SCAN+rVV10 by independent particles, moved to HSE06's gap, without excitons, local fields, phonons or spin–orbit coupling", "program": "dft", "known_error": "In our tests on 54 crystals with direct gaps over 1.2 eV, it missed the refractive index measured below the gap by 3% on average, while Abbe numbers were about a quarter too high, and absorption near the edge was often only half the measured."}, "notes": ["The onsets share the error of HSE06's gap. In our tests on 150 semiconductors to which it gave 1 to 4 eV, HSE06 missed the measured gap by 0.3 eV on average, and was up to about 1 eV too narrow in ionic ones.", "The remaining notes are on the crystal's structure and ground state.", "The gap in r²SCAN+rVV10 is typically 20 to 30% too narrow, by our tests."], "caution": "Some of these results are doubtful; see the notes after them.", "values": {"refractive_index_at_long_wavelengths": 2.85, "electronic_permittivity": 8.1, "refractive_index_at_589_nm": 3.57, "abbe_number": null, "onset_of_direct_absorption_at_1_per_μm_eV": 1.88, "onset_above_band_gap_eV": 0.15, "onset_of_direct_absorption_at_10_per_μm_eV": 2.26, "direct_absorption_at_589_nm_per_μm": 4.4, "efficiency_of_an_ideal_solar_cell_0.5_μm_thick_by_direct_absorption_percent": 23.0}, "structure": {"cell": {"a": 12.713}, "sites": [["Sr", "8e", 0.1447, 0.1447, 0.1447], ["Sr", "24i", 0.0963, 0.3556, 0.8678], ["Si", "2a", 0, 0, 0], ["Si", "6c", 0.25, 0.5, 0], ["As", "8e", 0.3922, 0.3922, 0.3922], ["As", "24i", 0.1059, 0.3517, 0.6166]], "relaxed_in": "r²SCAN+rVV10", "starting_structure": "a calculated one from the Materials Project"}, "ground_state": {"method": "r²SCAN+rVV10", "program": "dft", "energy_above_hull_meV_per_atom": 0, "magnetic_order": "none"}, "notes_on_the_results": {"notes": ["Every transition is moved up by 0.32 eV, which makes the least direct gap 1.73 eV, as in HSE06. That is also its band gap.", "The transition across r²SCAN+rVV10's least direct gap, at Γ, is forbidden or nearly so: its Kane energy 2|p|²/m is under 0.01 eV. The first transition at that point whose mean Kane energy is 1 eV or more lies 0.59 eV higher.", "Up to 9 eV, the mean ε₂, smoothed by 0.1 eV, has peaks of 9.4 at 3.2 eV and 9.3 at 5.5 eV.", "Light of 589 nm lies above the direct gap, so the index there is the real part of a complex one, which we haven't tested and which can change fast with the wavelength. The index rises by 0.3000 from 656 to 486 nm, for an Abbe number of 8.6, which doesn't count, since the crystal absorbs at or near those wavelengths.", "Sunlight (AM1.5G) offers 21.5 mA/cm² above the band gap of 1.73 eV, of which a film 500 nm thick on a mirror, with no reflection at its front, absorbs 17.5. With only the radiative loss of a perfect absorber with that gap, a film's efficiency would be 23.0%.", "Spin–orbit coupling, which is left out, narrows the band gap by 0.09 eV, and may move the onsets by as much."]}, "run_times": {"this_property": ["HSE06 single point (72 atoms, 4 k-points): 43 s on 32 vCPUs (AMD EPYC).", "r²SCAN+rVV10 single point with independent-particle optics (72 atoms, 3×3×3 k-mesh, 936 bands, k·p interpolation between the k-points): 4.3 min on 16 vCPUs (AMD EPYC).", "r²SCAN+rVV10 single point with independent-particle optics (72 atoms, 3×3×3 k-mesh, 1 k-point for the optics, 270 empty bands): 3.6 min on 16 vCPUs (AMD EPYC).", "Together these used 2.5 vCPU-hours."]}}